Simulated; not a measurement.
{"title": "The residual resistivity of Al (fcc) with As on sites of Al, 12.0 for each 100 of all its sites", "composition, at.%": {"Al": 88.0, "As": 12.0}, "the perfect crystal": "Al (fcc), Fm-3m (225)", "series": ["The residual resistivity of Al (fcc) with As on sites of Al", "The residual resistivity of Al (fcc) with defects, about 12 for each 100 of all the crystal's sites", "The residual resistivity of metals with As on sites of the host, about 12 for each 100 of all the crystal's sites"], "method": "The Kubo–Greenwood formula, summed by our own script on the levels and velocities of plane-wave PAW DFT in VASP 6.6.1, in r²SCAN, PBEsol and LDA, all on structures that PBEsol relaxed at 400 eV on 2×2×2 k-points. Each method has one self-consistent run on each cell, on 8 other inequivalent k-points, at 400 eV, with a Gaussian smearing of 0.1 eV and the PBE PAW datasets Al and As. The runs have no spin, and no moments were tried. A periodic cell conducts perfectly by itself, so each one's conductivity, as a mean over directions, was summed with an added scattering rate η of 0.1 to 0.5 eV (a Lorentzian's half width), and fitted to 1/(ρ + aη) + cη. The result is the cells' mean ρ, and the extrapolation is our own. The atoms are at rest, so it leaves out phonons, as well as grain boundaries, surfaces, spin–orbit coupling and localisation beyond the cell.", "structures found by": "Three supercells of different shapes each had 208 Al sites. In each, 25 random Al atoms were replaced by As. Each cell was shaken and relaxed on the learned potential PET-MAD, and PBEsol then relaxed its atoms and its cell. The disorder is frozen in, and wasn't annealed. We didn't calculate whether the crystal would hold so much, or would hold it in this form, so a real film may instead have other defects, clusters or a second phase.", "our tests": "We compared about 680 of our results with about 3 defects for each 100 sites, in PBEsol, with the dilute limit by another method and program, which they needn't match exactly. In hosts with ample carriers, about 530 defects with no spin gave a median of 0.99 times that limit, with four fifths between 0.78 and 1.22 times, and all between 0.3 and 2.5. Another 70 weak scatterers, whose limit is under 5 µΩ·cm, gave 0.8 to 2.3 times, and 34 that were run with spin 0.2 to 1.9. In semimetals and other hosts with few carriers, 46 gave 0.1 to 3.3 times. That leaves out the cases that we call unresolved and ten whose guests lay in another place, and no larger amount was compared. The functionals share these errors, so their spread is no bound on them.", "lab check": "This method narrowly passed its lab check on crystals. r²SCAN (or PBEsol, for three with moments) was off by a factor of 1.32 on average, where our limit for passing is 1.35, against the measured residual resistivities of 21 crystals with 2 to 26% of vacancies or solutes. It gave 0.6 to 1.3 times the measured value, but 3.5 times for one nitride whose perfect crystal is unstable. It put in the right order all ten pairs that differ only in amount, and whose measured values differ by over 20%. None had interstitials or exchanged atoms, and none was of NiAl, TiN, Ru, Mo, Rh or Ir.", "results": {"r²SCAN": {"the residual resistivity, in µΩ·cm": 20.5, "the same from each cell alone, µΩ·cm": [21.1, 19.9, 20.5], "the same from η of 0.2 to 0.6 eV, µΩ·cm": 21.0, "the same for the perfect crystal, which should give zero, µΩ·cm": 0.0, "states at the Fermi level, per eV and atom": 0.38, "the perfect crystal's states there": 0.41}, "PBEsol": {"the residual resistivity, in µΩ·cm": 18.3, "the same from each cell alone, µΩ·cm": [18.7, 18.2, 18.0], "the same from η of 0.2 to 0.6 eV, µΩ·cm": 18.7, "the same for the perfect crystal, which should give zero, µΩ·cm": 0.1, "states at the Fermi level, per eV and atom": 0.41, "the perfect crystal's states there": 0.43}, "LDA": {"the residual resistivity, in µΩ·cm": 18.1, "the same from each cell alone, µΩ·cm": [18.5, 18.0, 17.8], "the same from η of 0.2 to 0.6 eV, µΩ·cm": 18.5, "the same for the perfect crystal, which should give zero, µΩ·cm": 0.1, "states at the Fermi level, per eV and atom": 0.41, "the perfect crystal's states there": 0.42}}, "the methods' range, as % of their mean": 13, "the resistivity over the number of defects for each 100 of all the sites, µΩ·cm": {"r²SCAN": 1.7, "PBEsol": 1.5, "LDA": 1.5}, "each element's rough share of the states at the Fermi level within the atoms' spheres, in r²SCAN, %": {"Al": 77, "As": 23}, "the relaxed cells, in PBEsol": {"density, g/cm³": 3.28, "the perfect crystal's density, g/cm³": 2.76, "swelling over the perfect crystal with as many sites, % by volume (unsure by 0.5 points or more)": 2.4, "the largest principal strain of any cell against the perfect crystal, at equal volumes, % (unsure by up to 2 points)": 2.2, "rms move of the atoms from their sites, Å": 0.14, "shortest and typical distance from an atom of the first element to the nearest of the second, Å": {"As–As": [3.04, 3.23], "As–Al": [2.57, 2.69], "Al–Al": [2.72, 2.8]}}, "the first cell": {"vectors, Å": [[4.027, -10.049, 9.952], [4.127, -8.048, -11.993], [14.529, 6.158, -0.051]], "atoms, Å": [["Al", 18.71, -3.93, -9.95], ["Al", 18.54, -6.0, -8.06], ["Al", 18.51, -8.0, -6.04], ["Al", 16.39, -11.95, -3.97], ["Al", 18.51, -9.99, -4.1], ["Al", 20.65, -7.92, -4.05], ["Al", 18.57, -11.9, -2.09], ["Al", 12.34, -5.93, -10.05], ["Al", 14.66, -3.98, -10.05], ["Al", 16.54, -1.91, -10.03], ["Al", 10.35, -9.98, -8.06], ["Al", 12.41, -7.97, -8.08], ["Al", 14.56, -6.04, -8.06], ["Al", 16.6, -3.96, -8.03], ["Al", 10.28, -11.99, -6.07], ["Al", 12.39, -10.0, -6.08], ["Al", 14.44, -8.01, -6.06], ["Al", 16.49, -6.0, -6.02], ["Al", 18.48, -4.0, -6.04], ["Al", 10.24, -13.99, -4.02], ["Al", 12.3, -11.99, -4.08], ["Al", 14.39, -9.98, -4.03], ["Al", 16.47, -8.02, -4.05], ["Al", 18.53, -5.95, -4.0], ["Al", 10.19, -16.01, -1.98], ["Al", 12.3, -13.98, -2.03], ["Al", 14.3, -12.01, -2.1], ["Al", 16.49, -9.96, -2.0], ["Al", 18.57, -7.97, -2.08], ["Al", 18.55, -9.95, -0.07], ["Al", 20.62, -7.92, -0.04], ["Al", 6.15, -8.05, -9.94], ["Al", 10.3, -3.96, -10.01], ["Al", 8.33, -7.97, -8.02], ["Al", 10.39, -5.97, -8.05], ["Al", 14.51, -1.93, -8.08], ["Al", 16.59, 0.08, -8.05], ["Al", 8.28, -9.99, -6.02], ["Al", 10.35, -8.01, -6.06], ["Al", 12.41, -5.99, -6.07], ["Al", 14.54, -3.97, -6.0], ["Al", 16.5, -1.93, -6.05], ["Al", 8.22, -12.0, -4.06], ["Al", 10.39, -10.01, -4.05], ["Al", 12.41, -8.0, -4.05], ["Al", 14.44, -5.99, -4.08], ["Al", 16.55, -3.95, -4.03], ["Al", 8.19, -13.98, -2.05], ["Al", 10.28, -12.03, -2.02], ["Al", 12.33, -10.0, -2.02], ["Al", 14.38, -8.01, -2.02], ["Al", 18.66, -3.91, -2.06], ["Al", 8.15, -16.12, -0.01], ["Al", 12.26, -12.01, -0.02], ["Al", 14.23, -9.91, 0.0], ["Al", 16.45, -7.98, -0.04], ["Al", 18.59, -5.92, -0.09], ["Al", 14.25, -12.02, 2.03], ["Al", 16.55, -9.97, 1.9], ["Al", 18.52, -7.91, 1.87], ["Al", 4.01, -8.08, -8.02], ["Al", 6.22, -6.14, -7.89], ["Al", 8.25, -4.0, -8.01], ["Al", 8.39, -5.99, -6.08], ["Al", 10.32, -3.99, -6.04], ["Al", 12.44, -1.99, -6.09], ["Al", 14.54, 0.08, -6.11], ["Al", 6.25, -10.02, -3.98], ["Al", 8.36, -8.09, -4.03], ["Al", 10.42, -6.0, -4.06], ["Al", 12.43, -3.95, -4.09], ["Al", 14.47, -1.95, -4.07], ["Al", 16.56, 0.07, -4.03], ["Al", 6.09, -12.08, -2.03], ["Al", 10.36, -7.95, -2.03], ["Al", 12.42, -5.97, -2.05], ["Al", 14.42, -3.97, -2.06], ["Al", 16.46, -1.98, -2.04], ["Al", 8.16, -12.04, -0.04], ["Al", 10.33, -10.0, 0.03], ["Al", 12.3, -7.95, 0.01], ["Al", 14.41, -5.98, -0.02], ["Al", 16.49, -3.97, -0.07], ["Al", 8.08, -14.07, 2.0], ["Al", 10.23, -12.02, 1.99], ["Al", 12.33, -9.98, 2.04], ["Al", 14.41, -7.96, 1.95], ["Al", 16.49, -5.94, 1.9], ["Al", 18.63, -3.89, 1.86], ["Al", 16.56, -7.89, 3.9], ["Al", 18.55, -5.88, 3.88], ["Al", 4.04, -6.03, -5.97], ["Al", 6.08, -4.03, -6.0], ["Al", 8.19, -2.01, -5.96], ["Al", 3.99, -8.07, -3.93], ["Al", 8.17, -3.9, -4.0], ["Al", 10.35, -2.01, -4.09], ["Al", 12.63, 0.11, -4.13], ["Al", 14.53, 2.13, -4.03], ["Al", 6.09, -7.99, -2.02], ["Al", 8.26, -6.08, -1.96], ["Al", 12.46, -1.98, -2.05], ["Al", 14.52, 0.07, -2.05], ["Al", 6.18, -10.04, -0.08], ["Al", 8.21, -8.0, -0.01], ["Al", 10.36, -5.96, -0.01], ["Al", 12.44, -3.98, -0.05], ["Al", 14.48, -1.94, -0.04], ["Al", 16.54, 0.1, -0.09], ["Al", 6.12, -12.01, 1.93], ["Al", 8.22, -10.01, 1.94], ["Al", 10.26, -7.97, 2.0], ["Al", 12.37, -5.94, 2.01], ["Al", 14.43, -3.93, 1.95], ["Al", 16.48, -1.88, 1.95], ["Al", 8.17, -11.98, 3.93], ["Al", 10.27, -10.0, 3.97], ["Al", 12.32, -7.9, 4.01], ["Al", 14.45, -5.93, 3.93], ["Al", 16.61, -3.91, 3.8], ["Al", 14.45, -7.89, 5.9], ["Al", 16.59, -5.93, 5.93], ["Al", 4.0, -4.0, -4.08], ["Al", 6.11, -1.96, -4.01], ["Al", 8.38, 0.08, -4.08], ["Al", 4.08, -6.04, -2.03], ["Al", 12.53, 2.12, -2.03], ["Al", 14.57, 4.17, -2.06], ["Al", 6.2, -5.94, -0.06], ["Al", 8.25, -3.92, -0.13], ["Al", 12.52, 0.09, -0.08], ["Al", 14.57, 2.08, -0.06], ["Al", 6.15, -7.98, 1.91], ["Al", 8.25, -5.94, 1.92], ["Al", 10.28, -3.96, 1.93], ["Al", 12.44, -1.93, 2.02], ["Al", 14.46, 0.09, 1.93], ["Al", 6.14, -10.01, 3.9], ["Al", 8.14, -7.97, 3.9], ["Al", 10.27, -5.95, 3.97], ["Al", 12.33, -3.95, 3.97], ["Al", 14.46, -1.87, 3.94], ["Al", 16.55, 0.14, 3.95], ["Al", 6.09, -12.04, 5.93], ["Al", 8.07, -10.02, 5.92], ["Al", 16.62, -1.79, 5.96], ["Al", 12.2, -7.96, 7.84], ["Al", 14.61, -5.91, 7.94], ["Al", 16.54, -3.87, 7.97], ["Al", 2.02, -4.05, -2.02], ["Al", 3.97, -1.94, -2.02], ["Al", 5.97, 0.12, -1.99], ["Al", 3.99, -4.02, 0.03], ["Al", 6.14, -1.98, -0.05], ["Al", 8.26, 0.18, -0.04], ["Al", 10.39, 1.91, -0.23], ["Al", 4.08, -5.99, 1.97], ["Al", 6.16, -3.96, 1.92], ["Al", 8.23, -1.93, 1.9], ["Al", 10.29, 0.11, 1.91], ["Al", 12.4, 2.02, 1.94], ["Al", 4.08, -7.98, 3.9], ["Al", 6.19, -5.99, 3.92], ["Al", 8.22, -3.93, 3.9], ["Al", 10.3, -1.93, 3.91], ["Al", 12.39, 0.04, 3.94], ["Al", 6.14, -7.93, 5.94], ["Al", 8.19, -5.93, 5.94], ["Al", 10.27, -3.96, 5.92], ["Al", 12.32, -1.98, 5.96], ["Al", 6.07, -9.97, 7.96], ["Al", 8.04, -7.93, 7.98], ["Al", 10.21, -5.95, 7.93], ["Al", 2.04, -2.02, 0.02], ["Al", 4.05, -0.02, -0.03], ["Al", 6.25, 2.14, -0.1], ["Al", 1.98, -4.07, 2.01], ["Al", 4.18, -1.97, 1.91], ["Al", 6.21, 0.04, 1.93], ["Al", 4.19, -4.04, 3.94], ["Al", 4.14, -5.97, 5.94], ["Al", 4.07, -7.98, 7.97], ["Al", 0.07, 0.01, 0.01], ["As", 16.96, -14.04, -2.02], ["As", 20.66, -9.87, -1.98], ["As", 15.98, -11.8, -0.02], ["As", 8.4, -6.09, -10.24], ["As", 6.52, -10.12, -8.15], ["As", 12.78, -4.08, -8.07], ["As", 5.91, -12.12, -5.87], ["As", 16.46, -6.06, -2.06], ["As", 10.08, -14.17, 0.22], ["As", 5.65, -8.17, -5.97], ["As", 8.41, -10.0, -1.94], ["As", 14.65, -9.93, 3.86], ["As", 6.71, -6.05, -4.07], ["As", 10.0, -4.09, -2.19], ["As", 4.17, -9.91, 5.85], ["As", 20.5, -7.9, 3.87], ["As", 5.76, -3.95, -2.07], ["As", 7.92, -1.55, -1.95], ["As", 10.69, 0.02, -2.43], ["As", 3.98, -8.02, 0.03], ["As", 10.62, -1.94, 0.15], ["As", 10.0, -8.1, 5.95], ["As", 12.51, -5.85, 6.28], ["As", 14.86, -3.79, 5.75], ["As", 12.7, 4.08, 0.11]]}, "run_times": ["relaxations with the learned potential PET-MAD, and not DFT, 4 runs (208 atoms): 49 to 400 s each on 4 vCPUs (AMD EPYC).", "PBEsol relaxation, in VASP, 5 runs (208 atoms): 243 to 1,892 s each on 32 vCPUs (AMD EPYC, Intel Xeon).", "r²SCAN single point with optical matrix elements, in VASP, 6 runs (208 atoms): 614 to 2,103 s each on 32 vCPUs (AMD EPYC).", "PBEsol single point with optical matrix elements, in VASP, 6 runs (208 atoms): 307 to 1,031 s each on 32 vCPUs (AMD EPYC, Intel Xeon).", "LDA single point with optical matrix elements, in VASP, 6 runs (208 atoms): 200 to 846 s each on 32 vCPUs (AMD EPYC, Intel Xeon)."]}